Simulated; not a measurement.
{"formula": "C14H16N2O6S2", "space_group": "P2_1/c", "property": "electric field gradients and quadrupole couplings", "method": {"name": "r²SCAN+rVV10", "program": "dft", "known_error": "In our tests on 74 crystals, 83 quadrupole couplings of various elements lay typically 10% from the measured ones, and within 25% four times in five, though small ones can be far off."}, "notes": ["The gradients are for atoms at rest. Vzz is the tensor's principal value of largest size. A coupling is the size of eQVzz/h, for the isotope's tabulated quadrupole moment Q (Stone, IAEA, INDC(NDS)-0833, 2021). A site's number counts its element's sites in the structure's order.", "Our tests had no ²H, and no ¹⁴N in a molecule. Where water or a CH₃, NH₃ or NH₄ group turns, a measured coupling is an average, and can be far smaller.", "The remaining notes are on the crystal's structure and ground state.", "In a crystal of molecules, the gap in r²SCAN+rVV10 was typically 35 to 45% narrower than by G₀W₀ in our tests."], "structure": {"cell": {"a": 12.215, "b": 5.24, "c": 13.694, "beta": 115.87}, "sites": [["C", "4e", 0.0383, 0.0765, 0.4251], ["C", "4e", 0.0522, 0.7221, 0.0669], ["C", "4e", 0.0885, 0.6383, 0.9894], ["C", "4e", 0.1008, 0.1117, 0.3538], ["C", "4e", 0.1842, 0.7414, 0.9603], ["C", "4e", 0.2925, 0.1761, 0.6905], ["C", "4e", 0.4535, 0.1921, 0.9008], ["H", "4e", 0.0922, 0.6131, 0.6181], ["H", "4e", 0.2463, 0.6025, 0.8458], ["H", "4e", 0.2226, 0.1637, 0.7198], ["H", "4e", 0.2577, 0.2345, 0.1109], ["H", "4e", 0.3309, -0.0123, 0.6914], ["H", "4e", 0.374, 0.1642, 0.9166], ["H", "4e", 0.4862, 0.0083, 0.8871], ["H", "4e", 0.4739, 0.7082, 0.0325], ["O", "4e", 0.084, 0.2234, 0.7867], ["O", "4e", 0.2496, 0.5746, 0.4985], ["O", "4e", 0.3512, 0.6179, 0.7958], ["N", "4e", 0.1864, 0.5821, 0.8809], ["S", "4e", 0.4117, 0.1216, 0.2803]], "relaxed_in": "r²SCAN+rVV10", "starting_structure": "a measured one from the Crystallography Open Database"}, "values": {"sites": {"C1": {"Vzz_1e21_V_per_m2": 2.71, "asymmetry": 0.35}, "C2": {"Vzz_1e21_V_per_m2": 3.36, "asymmetry": 0.12}, "C3": {"Vzz_1e21_V_per_m2": 2.63, "asymmetry": 0.4}, "C4": {"Vzz_1e21_V_per_m2": 3.57, "asymmetry": 0.57}, "C5": {"Vzz_1e21_V_per_m2": 3.54, "asymmetry": 0.52}, "C6": {"Vzz_1e21_V_per_m2": 2.41, "asymmetry": 0.1}, "C7": {"Vzz_1e21_V_per_m2": 2.07, "asymmetry": 0.06}, "H1": {"Vzz_1e21_V_per_m2": 2.83, "asymmetry": 0.04, "isotope": "2H", "quadrupole_coupling_size_MHz": 0.195, "highest_NQR_line_MHz": 0.148}, "H2": {"Vzz_1e21_V_per_m2": 2.37, "asymmetry": 0.18, "isotope": "2H", "quadrupole_coupling_size_MHz": 0.164, "highest_NQR_line_MHz": 0.131}, "H3": {"Vzz_1e21_V_per_m2": 2.63, "asymmetry": 0.04, "isotope": "2H", "quadrupole_coupling_size_MHz": 0.182, "highest_NQR_line_MHz": 0.138}, "H4": {"Vzz_1e21_V_per_m2": 2.7, "asymmetry": 0.03, "isotope": "2H", "quadrupole_coupling_size_MHz": 0.187, "highest_NQR_line_MHz": 0.142}, "H5": {"Vzz_1e21_V_per_m2": 2.71, "asymmetry": 0.05, "isotope": "2H", "quadrupole_coupling_size_MHz": 0.187, "highest_NQR_line_MHz": 0.143}, "H6": {"Vzz_1e21_V_per_m2": 2.7, "asymmetry": 0.03, "isotope": "2H", "quadrupole_coupling_size_MHz": 0.187, "highest_NQR_line_MHz": 0.142}, "H7": {"Vzz_1e21_V_per_m2": 2.76, "asymmetry": 0.05, "isotope": "2H", "quadrupole_coupling_size_MHz": 0.191, "highest_NQR_line_MHz": 0.146}, "H8": {"Vzz_1e21_V_per_m2": 2.8, "asymmetry": 0.04, "isotope": "2H", "quadrupole_coupling_size_MHz": 0.194, "highest_NQR_line_MHz": 0.147}, "O1": {"Vzz_1e21_V_per_m2": -15.6, "asymmetry": 0.04, "isotope": "17O", "quadrupole_coupling_size_MHz": 9.67, "highest_NQR_line_MHz": 2.9}, "O2": {"Vzz_1e21_V_per_m2": -15.9, "asymmetry": 0.03, "isotope": "17O", "quadrupole_coupling_size_MHz": 9.82, "highest_NQR_line_MHz": 2.95}, "O3": {"Vzz_1e21_V_per_m2": 16.6, "asymmetry": 0.17, "isotope": "17O", "quadrupole_coupling_size_MHz": 10.3, "highest_NQR_line_MHz": 3.06}, "N": {"Vzz_1e21_V_per_m2": -5.22, "asymmetry": 0.42, "Vzz_axis": "at 90° to the line to its nearest atom, an H", "isotope": "14N", "quadrupole_coupling_size_MHz": 2.58, "highest_NQR_line_MHz": 2.2}, "S": {"Vzz_1e21_V_per_m2": -20.0, "asymmetry": 0.37, "isotope": "33S", "quadrupole_coupling_size_MHz": 33.6, "highest_NQR_line_MHz": 17.2}}}, "ground_state": {"method": "r²SCAN+rVV10", "program": "dft", "energy_above_hull_meV_per_atom": 209, "magnetic_order": "none"}, "notes_on_the_results": {"notes": ["By Löwdin's projections, N's p orbital along the axis of Vzz holds 1.54 electrons, and the two across it 1.26 each on average. These counts move charge from anions to cations, so they compare only between sites with like neighbours, and to about 0.03 electron. In our tests such counts followed large changes of a gradient, but not always those of about 10%.", "The remaining notes are on the crystal's structure and ground state.", "Its volume ends 5% smaller than in the measured structure from which it began. The calculation leaves out thermal and zero-point expansion."]}, "run_times": {"this_property": ["r²SCAN+rVV10 single point with electric field gradients (80 atoms, 63 k-points): 29 s on 16 vCPUs (AMD EPYC).", "r²SCAN+rVV10 single point (80 atoms, 63 k-points): 52 s on 16 vCPUs (Intel Xeon).", "Together these used 22 vCPU-minutes."]}}